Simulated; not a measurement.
{"formula": "ZnGa2Te2Se2", "space_group": "C2", "property": "dielectric response", "method": {"name": "r²SCAN perturbation theory for the field, and r²SCAN+rVV10 finite displacements for the vibrations, at 0 K", "program": "dft", "known_error": "In our tests against measurements, in r²SCAN, electronic permittivities of main-group and closed-shell compounds were typically 4% too high (65 crystals), and static ones under 20 were 4% off (85, mostly measured at room temperature)."}, "notes": ["In our tests on crystals that have gaps under 1.5 eV and no Pb or Bi, the electronic permittivity was up to 40% off.", "The indices and the reflectance, at normal incidence, hold well below the gap and above the vibrations, and the polarisability is by Clausius and Mossotti's relation. A single permittivity is a mean over directions, and the single index and the reflectance follow from the mean electronic permittivity. The principal indices are listed lowest first, and the birefringence is their spread.", "Tensors have x along a and y in the plane of a and b, and a Born tensor is that of the atom at its site's listed position, with a row for each direction of the field. An element's sites are numbered in the structure's order.", "The listed frequencies are harmonic, at Γ and transverse, with each degenerate set given once. Stability away from Γ wasn't calculated.", "The static permittivity is for a cell that keeps its shape, so it leaves out any part from a piezoelectric strain.", "The values leave out spin–orbit coupling.", "The remaining notes are on the crystal's structure and ground state.", "The gap in r²SCAN+rVV10 is typically 20 to 30% too narrow, by our tests.", "With spin–orbit coupling a gap in r²SCAN+rVV10 is usually too narrow, so it needn't be nearer the real one than the gap without."], "caution": "Some of these results are doubtful; see the notes after them.", "values": {"static_permittivity": 10.9, "electronic_permittivity": 8.01, "ionic_permittivity": 2.89, "refractive_index": 2.83, "principal_refractive_indices": [2.805, 2.806, 2.878], "birefringence": 0.073, "reflectance_below_the_gap": 0.228, "electronic_polarisability_Å3_per_formula_unit": 31.6, "static_permittivity_tensor": [[11.0, 0, -0.1], [0, 10.9, 0], [-0.1, 0, 10.8]], "electronic_permittivity_tensor": [[8.27, 0, -0.05], [0, 7.88, 0], [-0.05, 0, 7.87]], "born_charges_e": [{"site": "Zn", "mean": 2.09, "tensor": [[2.21, 0, -0.27], [0, 1.85, 0], [0.42, 0, 2.2]]}, {"site": "Ga1", "mean": 2.6, "tensor": [[2.6, 0, 0.5], [0, 2.53, 0], [-0.66, 0, 2.67]]}, {"site": "Ga2", "mean": 2.57, "tensor": [[2.39, 0, -0.2], [0, 2.9, 0], [0.22, 0, 2.4]]}, {"site": "Te", "mean": -1.56, "tensor": [[-1.12, -0.79, -0.13], [-0.39, -1.56, 0.02], [-0.15, -0.01, -2.0]]}, {"site": "Se", "mean": -2.07, "tensor": [[-2.48, 0.08, 0.11], [0.05, -2.08, -0.67], [0.15, -0.45, -1.64]]}], "infrared_active_frequencies_cm-1": [65, 74, 82, 84, 98, 107, 131, 155, 171, 171, 185, 201, 206, 210, 221, 226, 234, 238], "permittivity_that_each_adds": [0.02, 0.12, 0.01, 0.05, 0.02, 0.17, 0.06, 0.01, 0.33, 0.03, 0.24, 0.19, 0.38, 0.35, 0.07, 0.47, 0.18, 0.2], "other_optical_frequencies_cm-1": [], "highest_polar_longitudinal_frequency_cm-1": 252}, "structure": {"cell": {"a": 8.067, "b": 11.244, "c": 5.777, "beta": 133.87}, "sites": [["Zn", "2a", 0, 0, 0], ["Ga", "2a", 0, 0.5021, 0], ["Ga", "2b", 0, 0.266, 0.5], ["Te", "4c", 0.2274, 0.6418, 0.4989], ["Se", "4c", 0.2484, 0.375, 0.0052]], "relaxed_in": "r²SCAN+rVV10", "starting_structure": "a calculated one, made by putting other elements into a structure from the Materials Project or the Crystallography Open Database and relaxing it with the learned potential PET-OMat"}, "ground_state": {"method": "r²SCAN+rVV10", "program": "dft", "energy_above_hull_meV_per_atom": 20, "magnetic_order": "none"}, "notes_on_the_results": {"notes": ["The least direct gap is only 1.44 eV in r²SCAN+rVV10, whose gaps are usually too narrow, so the electronic permittivity and the figures that grow with it may be too large. In our tests r²SCAN's ε∞ was 7% above measurement in GaAs, but 29% in Cu₂O, whose band edge has d states.", "Of the 2.89 that the ions add to the mean permittivity, 0.47 comes from the vibration at 225 cm⁻¹ (kinetic energy 71% Ga, 15% Te and 14% Se), 0.38 from that at 206 cm⁻¹ (67% Ga and 30% Te) and 0.35 from that at 210 cm⁻¹ (49% Ga and 40% Se). The lowest vibration that adds 0.1 or more is at 74 cm⁻¹ (36% Se, 27% Te, 19% Ga and 18% Zn), and adds 0.12. The polar vibrations' mean frequency, weighted by what each adds and taken over inverse squares, is 162 cm⁻¹.", "The lowest optical vibration's kinetic energy is 46% Te, 21% Zn, 19% Se and 14% Ga, and the highest one's 61% Ga and 39% Se."]}, "run_times": {"this_property": ["r²SCAN+rVV10 finite-difference Γ-point phonons with their ground state (7 atoms, 128 k-points): 2.4 min on 16 vCPUs (Intel Xeon).", "r²SCAN DFPT permittivity and Born charges with their ground state (7 atoms, 128 k-points, 432-point k-mesh for the density and further k-points of its own for the field's response): 2.5 min on 16 vCPUs (Intel Xeon).", "Together these used 79 vCPU-minutes."]}}